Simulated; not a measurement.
{"series": "O K edges: perfect cells of amorphous Ga–Zn oxide (Ga:Zn = 5:1)", "what_changes": "the cell, or the atom", "about": "These values are gathered from the members' own records, and the series may have further members that aren't given here. A pair of members is compared in the methods that have both. The methods disagree on it if two put it in opposite orders, each by more than any stated margin, and it's otherwise too close to tell if one is within that margin. Signs are counted likewise. A percentage is null where the mean size is within the margin. Agreement between methods doesn't show that they're right.", "quantities": [{"quantity": "the edge of an O drawn at random, in eV", "methods_and_checks": ["Plane-wave PAW DFT in VASP 6.6.1, with the potentials In_d, Ga_d_GW, Zn, O and H, at 450 eV, in a periodic amorphous cell of about 72 metal atoms, made self-consistent at the one k-point (¼, ¼, ¼). Each run begins with a rough one in PBEsol, which in a charged cell gives a BRMIX warning, as it starts from neutral atoms. Every run is a single point at a structure that r²SCAN relaxed in our DFT code, in a cell that a learned potential had quenched. The O K edge is the absorption of X-rays by one O's 1s electron, in the dipole approximation, as the mean of three polarisations. The cell is made self-consistent, without spin, with a whole 1s electron or half of one taken from that O and from the cell, in the meta-GGA r²SCAN or LAK. With that density held, the empty levels are found at four special k-points. A line's energy is its level, plus the cost in total energy of the whole hole in the same functional, plus one constant for each method, which puts crystalline ZnO's highest peak at 537.6 eV, the median of seven published spectra, which span 1.1 eV. Lines are Gaussians, 1 eV wide at half height, and there are no vibrations or excitations of a second electron. Everything is for 528 to 548 eV. The edge is where the cross-section first reaches 0.25 Mb, the mean energy is weighted by it, and a peak is a maximum that stands out by 3% of the highest. An initial-state shift is the depth of r²SCAN's 1s level with no hole, less the mean in the perfect cell. The O were drawn at random. In, Ga and Zn count as bonded to O within 2.65, 2.35 and 2.5 Å, and to H within 2.45, 2.2 and 2.25, and H to O within 1.3. At three sites in r²SCAN with a whole hole, a 3×3×3 mesh in place of the four k-points changed the cross-section by 1% on average, and moved the edge and peaks by at most 0.1 eV, though a faint peak can come or go. No larger cell was tried, and no second code has repeated a spectrum. Six measured peaks of crystalline β-Ga₂O₃, In₂O₃ and Mg(OH)₂ were compared with our nearest ones. On the scale that we had fixed beforehand, from the highest peaks of ZnO and MgO, r²SCAN's with a whole hole were 1.0 eV off on average, or 30% of the peaks' spacing, which misses our bar of 15%. That matched different peaks of MgO, so after seeing the spectra we set the scale here on ZnO alone. On it the miss is 0.5 eV (15%) with a whole hole in either functional, which is no fresh test. Half a hole does as well on the oxides, but gives no separate first peak in the hydroxide. The heights weren't checked, and we found no measured spectrum of a film like these or of a defect."], "members": [{"member": "cell 1, O 105 (Ga3)", "r²SCAN, whole hole": 533.28, "r²SCAN, half a hole": 533.4, "LAK, whole hole": 533.23}, {"member": "cell 1, O 107 (Ga3)", "r²SCAN, whole hole": 532.94, "r²SCAN, half a hole": 533.04, "LAK, whole hole": 532.9}, {"member": "cell 1, O 124 (Ga3Zn)", "r²SCAN, whole hole": 532.88, "r²SCAN, half a hole": 532.97, "LAK, whole hole": 532.8}, {"member": "cell 1, O 129 (Ga3)", "r²SCAN, whole hole": 532.43, "r²SCAN, half a hole": 532.54, "LAK, whole hole": 532.35}, {"member": "cell 1, O 134 (Ga3Zn)", "r²SCAN, whole hole": 533.42, "r²SCAN, half a hole": 533.49, "LAK, whole hole": 533.37}, {"member": "cell 1, O 143 (Ga3)", "r²SCAN, whole hole": 533.39, "r²SCAN, half a hole": 533.52, "LAK, whole hole": 533.38}, {"member": "cell 1, O 154 (Ga2Zn)", "r²SCAN, whole hole": 532.53, "r²SCAN, half a hole": 532.7, "LAK, whole hole": 532.47}, {"member": "cell 1, O 93 (Ga2)", "r²SCAN, whole hole": 531.66, "r²SCAN, half a hole": 531.88, "LAK, whole hole": 531.66}, {"member": "cell 2, O 104 (Ga2)", "r²SCAN, whole hole": 531.59, "r²SCAN, half a hole": 531.81, "LAK, whole hole": 531.62}, {"member": "cell 2, O 108 (Ga3)", "r²SCAN, whole hole": 533.33, "r²SCAN, half a hole": 533.51, "LAK, whole hole": 533.23}, {"member": "cell 2, O 110 (Ga2Zn)", "r²SCAN, whole hole": 532.72, "r²SCAN, half a hole": 532.75, "LAK, whole hole": 532.66}, {"member": "cell 2, O 127 (Ga3)", "r²SCAN, whole hole": 532.8, "r²SCAN, half a hole": 532.82, "LAK, whole hole": 532.73}, {"member": "cell 2, O 138 (Ga2Zn)", "r²SCAN, whole hole": 532.6, "r²SCAN, half a hole": 532.7, "LAK, whole hole": 532.49}, {"member": "cell 2, O 156 (Ga3)", "r²SCAN, whole hole": 532.8, "r²SCAN, half a hole": 533.01, "LAK, whole hole": 532.77}, {"member": "cell 2, O 157 (Ga2Zn)", "r²SCAN, whole hole": 532.66, "r²SCAN, half a hole": 532.83, "LAK, whole hole": 532.61}, {"member": "cell 2, O 72 (Ga4)", "r²SCAN, whole hole": 533.11, "r²SCAN, half a hole": 533.19, "LAK, whole hole": 533.07}, {"member": "cell 3, O 111 (Ga3Zn)", "r²SCAN, whole hole": 533.45, "r²SCAN, half a hole": 533.57, "LAK, whole hole": 533.42}, {"member": "cell 3, O 120 (Ga2Zn)", "r²SCAN, whole hole": 532.8, "r²SCAN, half a hole": 532.93, "LAK, whole hole": 532.74}, {"member": "cell 3, O 122 (Ga2Zn)", "r²SCAN, whole hole": 531.99, "r²SCAN, half a hole": 532.05, "LAK, whole hole": 531.86}, {"member": "cell 3, O 142 (Ga2Zn)", "r²SCAN, whole hole": 532.43, "r²SCAN, half a hole": 532.58, "LAK, whole hole": 532.42}, {"member": "cell 3, O 151 (Ga3)", "r²SCAN, whole hole": 532.76, "r²SCAN, half a hole": 532.8, "LAK, whole hole": 532.72}, {"member": "cell 3, O 160 (Ga2Zn)", "r²SCAN, whole hole": 532.0, "r²SCAN, half a hole": 532.24, "LAK, whole hole": 531.87}, {"member": "cell 3, O 84 (Ga2Zn)", "r²SCAN, whole hole": 532.8, "r²SCAN, half a hole": 532.81, "LAK, whole hole": 532.71}, {"member": "cell 3, O 96 (Ga2Zn)", "r²SCAN, whole hole": 532.41, "r²SCAN, half a hole": 532.36, "LAK, whole hole": 532.31}, {"member": "cell 4, O 102 (Ga2Zn)", "r²SCAN, whole hole": 532.48, "r²SCAN, half a hole": 532.62, "LAK, whole hole": 532.42}, {"member": "cell 4, O 123 (Ga2Zn)", "r²SCAN, whole hole": 532.66, "r²SCAN, half a hole": 532.69, "LAK, whole hole": 532.61}, {"member": "cell 4, O 138 (Ga2Zn)", "r²SCAN, whole hole": 532.56, "r²SCAN, half a hole": 532.72, "LAK, whole hole": 532.52}, {"member": "cell 4, O 143 (Ga2Zn)", "r²SCAN, whole hole": 532.65, "r²SCAN, half a hole": 532.66, "LAK, whole hole": 532.58}, {"member": "cell 4, O 159 (Ga2Zn)", "r²SCAN, whole hole": 532.68, "r²SCAN, half a hole": 532.62, "LAK, whole hole": 532.63}, {"member": "cell 4, O 87 (Ga3)", "r²SCAN, whole hole": 533.39, "r²SCAN, half a hole": 533.52, "LAK, whole hole": 533.36}, {"member": "cell 4, O 89 (Ga2Zn)", "r²SCAN, whole hole": 532.97, "r²SCAN, half a hole": 533.08, "LAK, whole hole": 532.91}, {"member": "cell 4, O 92 (Ga3)", "r²SCAN, whole hole": 532.95, "r²SCAN, half a hole": 533.04, "LAK, whole hole": 532.89}, {"member": "cell 5, O 104 (Ga3)", "r²SCAN, whole hole": 532.84, "r²SCAN, half a hole": 532.81, "LAK, whole hole": 532.79}, {"member": "cell 5, O 125 (Ga3Zn)", "r²SCAN, whole hole": 532.49, "r²SCAN, half a hole": 532.48, "LAK, whole hole": 532.43}, {"member": "cell 5, O 130 (Ga3)", "r²SCAN, whole hole": 533.16, "r²SCAN, half a hole": 533.32, "LAK, whole hole": 533.08}, {"member": "cell 5, O 150 (Ga2Zn)", "r²SCAN, whole hole": 532.93, "r²SCAN, half a hole": 533.02, "LAK, whole hole": 532.89}, {"member": "cell 5, O 165 (GaZn2)", "r²SCAN, whole hole": 531.57, "r²SCAN, half a hole": 531.73, "LAK, whole hole": 531.47}, {"member": "cell 5, O 173 (Ga3)", "r²SCAN, whole hole": 532.8, "r²SCAN, half a hole": 532.93, "LAK, whole hole": 532.77}, {"member": "cell 5, O 91 (Ga3)", "r²SCAN, whole hole": 533.28, "r²SCAN, half a hole": 533.37, "LAK, whole hole": 533.22}, {"member": "cell 5, O 96 (Ga3)", "r²SCAN, whole hole": 533.02, "r²SCAN, half a hole": 533.07, "LAK, whole hole": 532.99}, {"member": "cell 6, O 110 (Ga2Zn)", "r²SCAN, whole hole": 532.3, "r²SCAN, half a hole": 532.23, "LAK, whole hole": 532.2}, {"member": "cell 6, O 143 (Ga3)", "r²SCAN, whole hole": 532.73, "r²SCAN, half a hole": 532.87, "LAK, whole hole": 532.72}, {"member": "cell 6, O 144 (Ga3)", "r²SCAN, whole hole": 533.28, "r²SCAN, half a hole": 533.38, "LAK, whole hole": 533.26}, {"member": "cell 6, O 72 (Ga2Zn)", "r²SCAN, whole hole": 532.75, "r²SCAN, half a hole": 532.82, "LAK, whole hole": 532.71}, {"member": "cell 6, O 84 (Ga2Zn)", "r²SCAN, whole hole": 532.12, "r²SCAN, half a hole": 532.2, "LAK, whole hole": 532.02}, {"member": "cell 6, O 86 (Ga3)", "r²SCAN, whole hole": 532.77, "r²SCAN, half a hole": 532.85, "LAK, whole hole": 532.75}, {"member": "cell 6, O 89 (Ga3Zn)", "r²SCAN, whole hole": 533.19, "r²SCAN, half a hole": 533.23, "LAK, whole hole": 533.15}, {"member": "cell 6, O 95 (Ga3)", "r²SCAN, whole hole": 532.45, "r²SCAN, half a hole": 532.6, "LAK, whole hole": 532.41}, {"member": "cell 7, O 103 (Ga3)", "r²SCAN, whole hole": 533.21, "r²SCAN, half a hole": 533.46, "LAK, whole hole": 533.19}, {"member": "cell 7, O 110 (Ga2Zn)", "r²SCAN, whole hole": 532.68, "r²SCAN, half a hole": 532.65, "LAK, whole hole": 532.65}, {"member": "cell 7, O 115 (Ga3)", "r²SCAN, whole hole": 532.11, "r²SCAN, half a hole": 532.12, "LAK, whole hole": 532.04}, {"member": "cell 7, O 126 (Ga3)", "r²SCAN, whole hole": 532.93, "r²SCAN, half a hole": 533.0, "LAK, whole hole": 532.91}, {"member": "cell 7, O 167 (Ga2Zn)", "r²SCAN, whole hole": 532.5, "r²SCAN, half a hole": 532.65, "LAK, whole hole": 532.45}, {"member": "cell 7, O 170 (Ga2Zn)", "r²SCAN, whole hole": 532.6, "r²SCAN, half a hole": 532.6, "LAK, whole hole": 532.5}, {"member": "cell 7, O 76 (Ga3)", "r²SCAN, whole hole": 532.95, "r²SCAN, half a hole": 532.95, "LAK, whole hole": 532.88}, {"member": "cell 7, O 94 (Ga2Zn)", "r²SCAN, whole hole": 532.58, "r²SCAN, half a hole": 532.57, "LAK, whole hole": 532.51}, {"member": "cell 8, O 106 (Ga3Zn)", "r²SCAN, whole hole": 532.74, "r²SCAN, half a hole": 532.73, "LAK, whole hole": 532.68}, {"member": "cell 8, O 114 (Ga3)", "r²SCAN, whole hole": 532.89, "r²SCAN, half a hole": 533.0, "LAK, whole hole": 532.87}, {"member": "cell 8, O 118 (Ga4)", "r²SCAN, whole hole": 533.2, "r²SCAN, half a hole": 533.19, "LAK, whole hole": 533.14}, {"member": "cell 8, O 127 (Ga3)", "r²SCAN, whole hole": 533.51, "r²SCAN, half a hole": 533.76, "LAK, whole hole": 533.5}, {"member": "cell 8, O 146 (Ga2Zn)", "r²SCAN, whole hole": 532.49, "r²SCAN, half a hole": 532.53, "LAK, whole hole": 532.44}, {"member": "cell 8, O 152 (Ga2Zn)", "r²SCAN, whole hole": 532.56, "r²SCAN, half a hole": 532.58, "LAK, whole hole": 532.49}, {"member": "cell 8, O 77 (Ga2Zn)", "r²SCAN, whole hole": 532.67, "r²SCAN, half a hole": 532.72, "LAK, whole hole": 532.61}, {"member": "cell 8, O 90 (Ga3)", "r²SCAN, whole hole": 532.73, "r²SCAN, half a hole": 532.95, "LAK, whole hole": 532.68}], "agreement": {"margin": 0.1, "all methods": {"on_each_member's_sign": {"agree": 64, "disagree": 0}, "on_each_pair's_order": {"agree": 1581, "disagree": 2, "too_close_to_tell": 433}}, "r²SCAN, half a hole against r²SCAN, whole hole": {"on_each_member's_sign": {"agree": 64, "disagree": 0}, "on_each_pair's_order": {"agree": 1601, "disagree": 2, "too_close_to_tell": 413}, "mean_difference": 0.0886, "mean_absolute_difference_as_percent_of_the_mean_size": 0.0, "mean_absolute_difference_in_changes_between_members_as_percent_of_their_mean_size": 19.3}, "LAK, whole hole against r²SCAN, whole hole": {"on_each_member's_sign": {"agree": 64, "disagree": 0}, "on_each_pair's_order": {"agree": 1673, "disagree": 0, "too_close_to_tell": 343}, "mean_difference": -0.0537, "mean_absolute_difference_as_percent_of_the_mean_size": 0.0, "mean_absolute_difference_in_changes_between_members_as_percent_of_their_mean_size": 7.3}}}, {"quantity": "the mean energy of an O drawn at random, in eV", "methods_and_checks": ["Plane-wave PAW DFT in VASP 6.6.1, with the potentials In_d, Ga_d_GW, Zn, O and H, at 450 eV, in a periodic amorphous cell of about 72 metal atoms, made self-consistent at the one k-point (¼, ¼, ¼). Each run begins with a rough one in PBEsol, which in a charged cell gives a BRMIX warning, as it starts from neutral atoms. Every run is a single point at a structure that r²SCAN relaxed in our DFT code, in a cell that a learned potential had quenched. The O K edge is the absorption of X-rays by one O's 1s electron, in the dipole approximation, as the mean of three polarisations. The cell is made self-consistent, without spin, with a whole 1s electron or half of one taken from that O and from the cell, in the meta-GGA r²SCAN or LAK. With that density held, the empty levels are found at four special k-points. A line's energy is its level, plus the cost in total energy of the whole hole in the same functional, plus one constant for each method, which puts crystalline ZnO's highest peak at 537.6 eV, the median of seven published spectra, which span 1.1 eV. Lines are Gaussians, 1 eV wide at half height, and there are no vibrations or excitations of a second electron. Everything is for 528 to 548 eV. The edge is where the cross-section first reaches 0.25 Mb, the mean energy is weighted by it, and a peak is a maximum that stands out by 3% of the highest. An initial-state shift is the depth of r²SCAN's 1s level with no hole, less the mean in the perfect cell. The O were drawn at random. In, Ga and Zn count as bonded to O within 2.65, 2.35 and 2.5 Å, and to H within 2.45, 2.2 and 2.25, and H to O within 1.3. At three sites in r²SCAN with a whole hole, a 3×3×3 mesh in place of the four k-points changed the cross-section by 1% on average, and moved the edge and peaks by at most 0.1 eV, though a faint peak can come or go. No larger cell was tried, and no second code has repeated a spectrum. Six measured peaks of crystalline β-Ga₂O₃, In₂O₃ and Mg(OH)₂ were compared with our nearest ones. On the scale that we had fixed beforehand, from the highest peaks of ZnO and MgO, r²SCAN's with a whole hole were 1.0 eV off on average, or 30% of the peaks' spacing, which misses our bar of 15%. That matched different peaks of MgO, so after seeing the spectra we set the scale here on ZnO alone. On it the miss is 0.5 eV (15%) with a whole hole in either functional, which is no fresh test. Half a hole does as well on the oxides, but gives no separate first peak in the hydroxide. The heights weren't checked, and we found no measured spectrum of a film like these or of a defect."], "members": [{"member": "cell 1, O 105 (Ga3)", "r²SCAN, whole hole": 539.1, "r²SCAN, half a hole": 539.6, "LAK, whole hole": 539.06}, {"member": "cell 1, O 107 (Ga3)", "r²SCAN, whole hole": 538.71, "r²SCAN, half a hole": 539.15, "LAK, whole hole": 538.68}, {"member": "cell 1, O 124 (Ga3Zn)", "r²SCAN, whole hole": 538.76, "r²SCAN, half a hole": 539.15, "LAK, whole hole": 538.71}, {"member": "cell 1, O 129 (Ga3)", "r²SCAN, whole hole": 538.73, "r²SCAN, half a hole": 539.13, "LAK, whole hole": 538.65}, {"member": "cell 1, O 134 (Ga3Zn)", "r²SCAN, whole hole": 539.04, "r²SCAN, half a hole": 539.54, "LAK, whole hole": 539.02}, {"member": "cell 1, O 143 (Ga3)", "r²SCAN, whole hole": 538.84, "r²SCAN, half a hole": 539.41, "LAK, whole hole": 538.84}, {"member": "cell 1, O 154 (Ga2Zn)", "r²SCAN, whole hole": 538.69, "r²SCAN, half a hole": 539.09, "LAK, whole hole": 538.63}, {"member": "cell 1, O 93 (Ga2)", "r²SCAN, whole hole": 538.58, "r²SCAN, half a hole": 538.97, "LAK, whole hole": 538.52}, {"member": "cell 2, O 104 (Ga2)", "r²SCAN, whole hole": 538.36, "r²SCAN, half a hole": 538.79, "LAK, whole hole": 538.28}, {"member": "cell 2, O 108 (Ga3)", "r²SCAN, whole hole": 538.88, "r²SCAN, half a hole": 539.37, "LAK, whole hole": 538.83}, {"member": "cell 2, O 110 (Ga2Zn)", "r²SCAN, whole hole": 538.41, "r²SCAN, half a hole": 538.85, "LAK, whole hole": 538.4}, {"member": "cell 2, O 127 (Ga3)", "r²SCAN, whole hole": 539.12, "r²SCAN, half a hole": 539.56, "LAK, whole hole": 539.07}, {"member": "cell 2, O 138 (Ga2Zn)", "r²SCAN, whole hole": 538.78, "r²SCAN, half a hole": 539.28, "LAK, whole hole": 538.75}, {"member": "cell 2, O 156 (Ga3)", "r²SCAN, whole hole": 539.0, "r²SCAN, half a hole": 539.46, "LAK, whole hole": 538.98}, {"member": "cell 2, O 157 (Ga2Zn)", "r²SCAN, whole hole": 538.49, "r²SCAN, half a hole": 539.01, "LAK, whole hole": 538.45}, {"member": "cell 2, O 72 (Ga4)", "r²SCAN, whole hole": 539.67, "r²SCAN, half a hole": 540.17, "LAK, whole hole": 539.68}, {"member": "cell 3, O 111 (Ga3Zn)", "r²SCAN, whole hole": 539.07, "r²SCAN, half a hole": 539.59, "LAK, whole hole": 539.08}, {"member": "cell 3, O 120 (Ga2Zn)", "r²SCAN, whole hole": 538.51, "r²SCAN, half a hole": 538.95, "LAK, whole hole": 538.43}, {"member": "cell 3, O 122 (Ga2Zn)", "r²SCAN, whole hole": 538.75, "r²SCAN, half a hole": 539.14, "LAK, whole hole": 538.74}, {"member": "cell 3, O 142 (Ga2Zn)", "r²SCAN, whole hole": 538.43, "r²SCAN, half a hole": 538.92, "LAK, whole hole": 538.39}, {"member": "cell 3, O 151 (Ga3)", "r²SCAN, whole hole": 538.74, "r²SCAN, half a hole": 539.22, "LAK, whole hole": 538.73}, {"member": "cell 3, O 160 (Ga2Zn)", "r²SCAN, whole hole": 538.92, "r²SCAN, half a hole": 539.33, "LAK, whole hole": 538.87}, {"member": "cell 3, O 84 (Ga2Zn)", "r²SCAN, whole hole": 538.75, "r²SCAN, half a hole": 539.23, "LAK, whole hole": 538.66}, {"member": "cell 3, O 96 (Ga2Zn)", "r²SCAN, whole hole": 538.89, "r²SCAN, half a hole": 539.24, "LAK, whole hole": 538.81}, {"member": "cell 4, O 102 (Ga2Zn)", "r²SCAN, whole hole": 538.95, "r²SCAN, half a hole": 539.39, "LAK, whole hole": 538.88}, {"member": "cell 4, O 123 (Ga2Zn)", "r²SCAN, whole hole": 539.01, "r²SCAN, half a hole": 539.45, "LAK, whole hole": 539.0}, {"member": "cell 4, O 138 (Ga2Zn)", "r²SCAN, whole hole": 538.67, "r²SCAN, half a hole": 539.11, "LAK, whole hole": 538.63}, {"member": "cell 4, O 143 (Ga2Zn)", "r²SCAN, whole hole": 538.75, "r²SCAN, half a hole": 539.16, "LAK, whole hole": 538.69}, {"member": "cell 4, O 159 (Ga2Zn)", "r²SCAN, whole hole": 539.16, "r²SCAN, half a hole": 539.59, "LAK, whole hole": 539.13}, {"member": "cell 4, O 87 (Ga3)", "r²SCAN, whole hole": 538.89, "r²SCAN, half a hole": 539.41, "LAK, whole hole": 538.87}, {"member": "cell 4, O 89 (Ga2Zn)", "r²SCAN, whole hole": 538.75, "r²SCAN, half a hole": 539.19, "LAK, whole hole": 538.71}, {"member": "cell 4, O 92 (Ga3)", "r²SCAN, whole hole": 538.76, "r²SCAN, half a hole": 539.26, "LAK, whole hole": 538.76}, {"member": "cell 5, O 104 (Ga3)", "r²SCAN, whole hole": 539.34, "r²SCAN, half a hole": 539.87, "LAK, whole hole": 539.33}, {"member": "cell 5, O 125 (Ga3Zn)", "r²SCAN, whole hole": 539.03, "r²SCAN, half a hole": 539.36, "LAK, whole hole": 539.03}, {"member": "cell 5, O 130 (Ga3)", "r²SCAN, whole hole": 539.13, "r²SCAN, half a hole": 539.65, "LAK, whole hole": 539.07}, {"member": "cell 5, O 150 (Ga2Zn)", "r²SCAN, whole hole": 538.78, "r²SCAN, half a hole": 539.32, "LAK, whole hole": 538.74}, {"member": "cell 5, O 165 (GaZn2)", "r²SCAN, whole hole": 538.13, "r²SCAN, half a hole": 538.47, "LAK, whole hole": 538.07}, {"member": "cell 5, O 173 (Ga3)", "r²SCAN, whole hole": 539.0, "r²SCAN, half a hole": 539.32, "LAK, whole hole": 538.98}, {"member": "cell 5, O 91 (Ga3)", "r²SCAN, whole hole": 538.58, "r²SCAN, half a hole": 539.08, "LAK, whole hole": 538.5}, {"member": "cell 5, O 96 (Ga3)", "r²SCAN, whole hole": 538.72, "r²SCAN, half a hole": 539.18, "LAK, whole hole": 538.72}, {"member": "cell 6, O 110 (Ga2Zn)", "r²SCAN, whole hole": 538.77, "r²SCAN, half a hole": 539.16, "LAK, whole hole": 538.72}, {"member": "cell 6, O 143 (Ga3)", "r²SCAN, whole hole": 538.87, "r²SCAN, half a hole": 539.28, "LAK, whole hole": 538.85}, {"member": "cell 6, O 144 (Ga3)", "r²SCAN, whole hole": 538.69, "r²SCAN, half a hole": 539.23, "LAK, whole hole": 538.67}, {"member": "cell 6, O 72 (Ga2Zn)", "r²SCAN, whole hole": 538.84, "r²SCAN, half a hole": 539.32, "LAK, whole hole": 538.8}, {"member": "cell 6, O 84 (Ga2Zn)", "r²SCAN, whole hole": 538.88, "r²SCAN, half a hole": 539.33, "LAK, whole hole": 538.83}, {"member": "cell 6, O 86 (Ga3)", "r²SCAN, whole hole": 538.88, "r²SCAN, half a hole": 539.31, "LAK, whole hole": 538.87}, {"member": "cell 6, O 89 (Ga3Zn)", "r²SCAN, whole hole": 539.16, "r²SCAN, half a hole": 539.62, "LAK, whole hole": 539.15}, {"member": "cell 6, O 95 (Ga3)", "r²SCAN, whole hole": 538.57, "r²SCAN, half a hole": 539.03, "LAK, whole hole": 538.53}, {"member": "cell 7, O 103 (Ga3)", "r²SCAN, whole hole": 538.78, "r²SCAN, half a hole": 539.39, "LAK, whole hole": 538.75}, {"member": "cell 7, O 110 (Ga2Zn)", "r²SCAN, whole hole": 538.76, "r²SCAN, half a hole": 539.24, "LAK, whole hole": 538.74}, {"member": "cell 7, O 115 (Ga3)", "r²SCAN, whole hole": 539.11, "r²SCAN, half a hole": 539.47, "LAK, whole hole": 539.06}, {"member": "cell 7, O 126 (Ga3)", "r²SCAN, whole hole": 539.04, "r²SCAN, half a hole": 539.52, "LAK, whole hole": 539.03}, {"member": "cell 7, O 167 (Ga2Zn)", "r²SCAN, whole hole": 539.2, "r²SCAN, half a hole": 539.7, "LAK, whole hole": 539.19}, {"member": "cell 7, O 170 (Ga2Zn)", "r²SCAN, whole hole": 539.1, "r²SCAN, half a hole": 539.62, "LAK, whole hole": 539.03}, {"member": "cell 7, O 76 (Ga3)", "r²SCAN, whole hole": 539.06, "r²SCAN, half a hole": 539.62, "LAK, whole hole": 539.05}, {"member": "cell 7, O 94 (Ga2Zn)", "r²SCAN, whole hole": 539.03, "r²SCAN, half a hole": 539.55, "LAK, whole hole": 539.02}, {"member": "cell 8, O 106 (Ga3Zn)", "r²SCAN, whole hole": 538.88, "r²SCAN, half a hole": 539.32, "LAK, whole hole": 538.87}, {"member": "cell 8, O 114 (Ga3)", "r²SCAN, whole hole": 538.97, "r²SCAN, half a hole": 539.53, "LAK, whole hole": 538.95}, {"member": "cell 8, O 118 (Ga4)", "r²SCAN, whole hole": 538.74, "r²SCAN, half a hole": 539.24, "LAK, whole hole": 538.74}, {"member": "cell 8, O 127 (Ga3)", "r²SCAN, whole hole": 538.86, "r²SCAN, half a hole": 539.42, "LAK, whole hole": 538.84}, {"member": "cell 8, O 146 (Ga2Zn)", "r²SCAN, whole hole": 538.54, "r²SCAN, half a hole": 538.99, "LAK, whole hole": 538.49}, {"member": "cell 8, O 152 (Ga2Zn)", "r²SCAN, whole hole": 538.65, "r²SCAN, half a hole": 539.11, "LAK, whole hole": 538.58}, {"member": "cell 8, O 77 (Ga2Zn)", "r²SCAN, whole hole": 538.49, "r²SCAN, half a hole": 538.99, "LAK, whole hole": 538.47}, {"member": "cell 8, O 90 (Ga3)", "r²SCAN, whole hole": 539.25, "r²SCAN, half a hole": 539.68, "LAK, whole hole": 539.22}], "agreement": {"margin": 0.1, "all methods": {"on_each_member's_sign": {"agree": 64, "disagree": 0}, "on_each_pair's_order": {"agree": 1385, "disagree": 1, "too_close_to_tell": 630}}, "r²SCAN, half a hole against r²SCAN, whole hole": {"on_each_member's_sign": {"agree": 64, "disagree": 0}, "on_each_pair's_order": {"agree": 1405, "disagree": 1, "too_close_to_tell": 610}, "mean_difference": 0.463, "mean_absolute_difference_as_percent_of_the_mean_size": 0.1, "mean_absolute_difference_in_changes_between_members_as_percent_of_their_mean_size": 24.3}, "LAK, whole hole against r²SCAN, whole hole": {"on_each_member's_sign": {"agree": 64, "disagree": 0}, "on_each_pair's_order": {"agree": 1506, "disagree": 0, "too_close_to_tell": 510}, "mean_difference": -0.0339, "mean_absolute_difference_as_percent_of_the_mean_size": 0.0, "mean_absolute_difference_in_changes_between_members_as_percent_of_their_mean_size": 10.3}}}]}